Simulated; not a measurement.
{"formula": "C12H19BiN2O4S", "space_group": "Pc", "property": "point defect", "of": {"defect": "H vacancy", "site": ["H", "2a", 0.3245, 0.3116, 0.8564]}, "method": {"name": "r²SCAN+rVV10 supercell at one k-point, searched from several starting structures in PBEsol, corrected for its size, and set against HSE06's band edges", "program": "VASP 6.6.1, with our DFT code for the band edges and the permittivity, and pydefect 0.10.1 for the correction"}, "notes": ["Only the nearest neighbours are listed, so longer bonds may be left out.", "The remaining notes are on the crystal's structure and ground state.", "The gap in r²SCAN+rVV10 is typically 20 to 30% too narrow, by our tests.", "With spin–orbit coupling a gap in r²SCAN+rVV10 is usually too narrow, so it needn't be nearer the real one than the gap without."], "caution": "Some of these results are doubtful; see the notes after them.", "structure": {"cell": {"a": 8.821, "b": 8.447, "c": 11.107, "beta": 106.6}, "sites": [["N", "2a", -0.001, 0.0326, -0.0016], ["N", "2a", 0.4121, 0.3299, 0.7015], ["H", "2a", 0.0152, 0.1958, 0.1439], ["H", "2a", 0.0638, 0.1066, 0.8392], ["H", "2a", 0.0548, 0.4177, 0.279], ["H", "2a", 0.0737, 0.2542, 0.9548], ["H", "2a", 0.3073, 0.4803, 0.5499], ["H", "2a", 0.3245, 0.3116, 0.8564], ["H", "2a", 0.3405, 0.5097, 0.8068], ["H", "2a", 0.4909, 0.3968, 0.5475], ["H", "2a", 0.4836, 0.4448, 0.1543], ["H", "2a", 0.557, 0.1943, 0.8476], ["H", "2a", 0.6263, 0.3919, 0.8383], ["H", "2a", 0.6426, 0.2482, 0.726], ["H", "2a", 0.702, 0.3362, 0.4891], ["H", "2a", 0.7772, 0.4464, 0.1465], ["H", "2a", 0.7757, 0.0767, 0.4145], ["H", "2a", 0.8178, 0.1484, 0.0541], ["H", "2a", 0.8866, 0.1957, 0.8548], ["H", "2a", 0.9354, 0.1386, 0.3576], ["H", "2a", 0.9309, 0.0095, 0.1637], ["Bi", "2a", 0.2734, 0.0894, 0.587], ["C", "2a", 0.0054, 0.1539, 0.9056], ["C", "2a", 0.0219, 0.4875, 0.7105], ["C", "2a", 0.0925, 0.2601, 0.6086], ["C", "2a", 0.1365, 0.3813, 0.6962], ["C", "2a", 0.3068, 0.3889, 0.7744], ["C", "2a", 0.4254, 0.4482, 0.6075], ["C", "2a", 0.5689, 0.2887, 0.7839], ["C", "2a", 0.8233, 0.3499, 0.5468], ["C", "2a", 0.8664, 0.471, 0.6354], ["C", "2a", 0.902, 0.1065, 0.442], ["C", "2a", 0.9377, 0.2426, 0.5339], ["C", "2a", 0.9372, 0.1012, 0.0964], ["O", "2a", 0.2216, 0.2116, 0.3863], ["O", "2a", 0.3017, 0.0241, 0.7972], ["O", "2a", 0.2996, 0.2279, 0.1938], ["O", "2a", 0.4972, 0.175, 0.3956], ["S", "2a", 0.3353, 0.1522, 0.3172]], "relaxed_in": "r²SCAN+rVV10", "starting_structure": "a measured one from the Crystallography Open Database"}, "values": {"stable_charges": null, "transition_levels": null, "formation_energy_with_fermi_level_at_valence_band_top_eV": null, "formation_energy_with_fermi_level_in_mid_gap_eV": null}, "ground_state": {"method": "r²SCAN+rVV10", "program": "our DFT code", "energy_above_hull_meV_per_atom": 185, "magnetic_order": "none"}, "notes_on_the_results": {"notes": ["Charges from +3 to −1 were calculated, in a supercell of 78 atoms whose images lie 8.4 Å apart. There, at one mean-value k-point, away from Γ, VASP relaxed eleven defect structures with PBEsol, and then, with r²SCAN+rVV10, the best at each charge that the defect held. A relaxation stops, often at its first step in the second functional, once it is predicted to gain under 4 meV more in the first or 8 meV in the second, and that gain is counted. One that runs out of steps may have up to 50 meV left. The size correction (after Kumagai and Oba) uses a static permittivity of 3.5 to 6.1 by axis. Of two sites it is on the one that is lowest at a charge of +1, by 2.82 eV in PBEsol. Its other charges were started only there, and on another site its levels may differ. Of the 19 sites that H has, only three were calculated.", "The band edges are HSE06's, by our DFT code, 5.1 eV apart. Aligned by the mean electrostatic potential, HSE06's valence-band top lies 0.52 eV below r²SCAN+rVV10's, and its conduction-band bottom 0.34 eV above r²SCAN+rVV10's, whose gap is 4.23 eV with the supercell's settings. These values leave out spin–orbit coupling, which narrows the ground state's gap by 0.32 eV. Unless it is said below, a deep level stays put while those edges move, so its depth changes by that edge's shift.", "The defect's levels aren't settled, since at a charge of +2 the whole cell rearranged.", "The study goes on without counting those runs of the defect, so none of the numbers below is settled. That leaves no calculated state at a charge of +2, though one there may be stable. It may lie far lower, so any formation energy below may be far too high, and any charge beyond those that were calculated is a guess. As the Fermi level rises through the gap, the defect's charge goes from +1 to 0, then −1. (+1/0) lies 2.19 eV above the valence-band top and 2.91 eV below the conduction-band bottom. (0/−1) lies 3.96 eV above the valence-band top and 1.13 eV below the conduction-band bottom.", "At a charge of +1, one H atom nearby moves 1.8 Å, to lie between two empty sites, and then has 1 C at 1.09 Å, while 3 other H atoms move 1.2 to 1.5 Å. At a charge of 0, with one unpaired electron and 36% of the atoms' spin on one C, its nearest C (at first 1.09 Å away) moves about 0.25 Å outwards. At a charge of −1, its nearest C (at first 1.09 Å away) moves about 0.15 Å outwards.", "Formation energy, not settled: 1.28 eV with the Fermi level in mid-gap (−0.91 eV at the valence-band top and 0.15 eV at the conduction-band bottom), with a chemical potential, counted from the element at 0 K, of −0.32 eV for H, in equilibrium with elemental C, solid CH₄ from the Materials Project, solid H₂O from the Materials Project and solid NH₃·H₂O. By these energies the crystal can't form from H₂, N₂ and O₂ at 1000 K and 1 bar (−0.71 eV for H, −1.03 eV for N and −1.10 eV for O), so, of the growths that its competing phases allow, the one that needs the least of those gases is taken, whether or not it is the best. Where the energy is below zero, the defect would form until it had moved the Fermi level. These energies put the crystal 185 meV per atom above its competing phases of other formulas, so it is taken as level with them, which narrows the chemical potentials' range or fixes them.", "At a charge of +1 the defect can capture an electron from the conduction-band bottom, which frees 2.91 eV. Its luminescence isn't settled, since its levels aren't, so these numbers are only for information. The atoms then rearrange, by 7.7 amu^½ Å in mass-weighted distance, and give 1.37 eV to phonons, so the emission peaks at 1.53 eV. Of that relaxation, 0.27 eV is the correction for the cell's size, mostly for the ions' polarisation beyond it. The motion and its forces are only those within the cell. An atom moves by 1.5 Å or more, so that distance is too long if a like site lies nearer. By the forces that set off that motion, the phonons' mean energy is 70 meV, and so the Huang–Rhys factor is 20. That makes the band 0.73 eV wide at half its height in the cold, and 0.78 eV at 300 K. The two states' parabolas cross 0.43 eV up, which is the classical barrier to capture without light. Any error in HSE06's gap passes into these energies.", "At a charge of +2 and −1 at least one starting structure didn't settle, or rearranged the whole cell, and is left out. It didn't settle on every site, so a lower one may have been missed.", "These further numbers aren't settled. A state at a charge of +2 isn't counted, since the whole cell rearranged. If it is counted, then by r²SCAN+rVV10's own states, at +2, +1, 0 and −1, (+2/+1) lies 0.46 eV above the valence-band top.", "The remaining notes are on the crystal's structure and ground state.", "The crystal's relaxation moved far from the starting structure.", "Its volume ends 5% smaller than in the measured structure from which it began. The calculation leaves out thermal and zero-point expansion."], "on_the_method": {"known_error": "This sort of defect wasn't checked systematically, but donors' levels deeper than 0.1 eV were 0.4 eV from measured ones on average, and anion vacancies' 0.6 eV; formation energies were 0.5 eV off for Schottky and Frenkel pairs, nearly all in halides, and a like calculation of neutral oxygen vacancies was 0.8 eV off."}}, "run_times": {"this_property": ["Our DFT code, r²SCAN single point, 2 runs (78 atoms): 15 s (18 k-points) and 37 s (54 k-points) on 16 vCPUs (AMD EPYC).", "Our DFT code, r²SCAN single point with band energies, 3 runs (78 atoms): from 14 s (24 k-points, bands at 4 k-points) to 81 s (18 k-points, bands at 60 k-points) on 16 vCPUs (AMD EPYC), summing to 2.1 min.", "Our DFT code, HSE06 single point with band energies (78 atoms, 12 k-points, bands at 1 k-point): 4.7 min on 32 vCPUs (Intel Xeon).", "Our DFT code, r²SCAN DFPT Γ-point phonons, permittivity and Born charges with their ground state (78 atoms, 18 k-points, further k-points of its own for the field's response): 13 min on 16 vCPUs (Intel Xeon).", "pydefect, finite-size charge corrections, 15 runs: 2 to 3 s each on 4 vCPUs (AMD EPYC), summing to 41 s.", "Its runs, timed or not, include those on the perfect crystal, and any on an element, but not those behind its hull of competing phases."]}}